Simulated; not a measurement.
{"formula": "CsIn3", "space_group": "I-4m2", "property": "phonon spectrum", "method": {"name": "harmonic phonons by finite displacements in r²SCAN", "program": "The DFT code for the forces and phonopy 4.13 for the interpolation, with our own scripts for the force constants and sums", "known_error": "In our tests of r²SCAN on insulators without moments, the highest optical frequency at Γ, without any longitudinal shift, was typically 1.3% from the measured one (91 crystals) and the entropy at 298 K 1.2% (62), with nine in ten within about 6 and 4%, but one soft polar mode was 30% too low."}, "notes": ["The force constants are from frozen waves at 4 distinct wavevectors, on a superlattice that is at least 14 Å across.", "The LO–TO splitting is from Born charges and ε∞ found by perturbation theory with r²SCAN.", "The optical frequencies at Γ are without the shift of the longitudinal modes.", "The sums over the modes are given whether or not the crystal survives to each temperature, and leave out anharmonicity and thermal expansion.", "An instability between the calculated wavevectors could be missed, as could a weak one to a uniform strain.", "The Debye temperature is that of a Debye spectrum with the same mean frequency, and can lie far from the usual one, which rests on the sound waves.", "The dispersion's lines are in the reciprocal axes of the conventional cell, and run from Γ up to the wave that doubles the primitive cell. A point with * is interpolated, which is least sure for the lowest branches, and can make a real mode imaginary. At ζ = 0 the longitudinal modes have their shift for that direction.", "Wavevectors q are in the reciprocal axes of the conventional cell."], "caution": "The crystal's structure or ground state is in some doubt; see the notes after the results.", "structure": {"cell": {"a": 7.128, "c": 16.921}, "sites": [["Cs", "2a", 0, 0, 0], ["Cs", "4f", 0, 0.5, 0.1271], ["In", "2b", 0, 0, 0.5], ["In", "8i", 0.2068, 0, 0.221], ["In", "8i", 0.3035, 0, 0.3911]], "relaxed_in": "r²SCAN", "starting_structure": "a measured one from the Crystallography Open Database"}, "values": {"has_imaginary_modes": false, "highest_frequency_cm-1": 193, "optical_frequencies_at_gamma_cm-1": [33, 33, 40, 40, 41, 45, 45, 49, 49, 49, 52, 52, 55, 55, 60, 64, 64, 66, 73, 96, 101, 101, 106, 106, 120, 120, 121, 132, 154, 154, 160, 178, 192], "highest_longitudinal_frequency_at_gamma_cm-1": 193, "frequencies_at_zone_boundary_cm-1": {"q = (0, 0, 1)": [26, 26, 31, 31, 36, 36, 37, 41, 45, 45, 52, 52, 53, 53, 53, 57, 57, 60, 60, 61, 66, 68, 91, 96, 101, 101, 116, 119, 119, 122, 131, 153, 153, 161, 179, 193], "q = (1/2, 0, 1/2)": [26, 32, 33, 34, 36, 40, 40, 41, 46, 46, 47, 50, 53, 53, 57, 58, 60, 62, 64, 65, 68, 78, 84, 93, 95, 102, 114, 119, 121, 122, 143, 151, 152, 154, 186, 187], "q = (1/2, 1/2, 0)": [26, 34, 38, 39, 39, 40, 42, 45, 46, 47, 49, 50, 53, 54, 59, 59, 63, 64, 65, 66, 73, 77, 79, 92, 98, 103, 105, 121, 122, 135, 135, 146, 149, 163, 183, 186]}, "dispersion_cm-1": {"(ζ, 0, 0)": {"ζ = 0": [0, 0, 0, 33, 33, 40, 40, 41, 45, 45, 49, 49, 50, 52, 52, 55, 55, 60, 64, 64, 66, 73, 96, 101, 102, 106, 106, 120, 121, 121, 132, 154, 154, 160, 178, 192], "ζ = 1/2*": [25, 31, 32, 35, 37, 39, 40, 43, 44, 47, 48, 49, 52, 54, 57, 57, 58, 61, 64, 68, 70, 77, 84, 93, 95, 102, 115, 119, 121, 122, 143, 151, 152, 153, 186, 187], "ζ = 1": [26, 26, 31, 31, 36, 36, 37, 41, 45, 45, 52, 52, 53, 53, 53, 57, 57, 60, 60, 61, 66, 68, 91, 96, 101, 101, 116, 119, 119, 122, 131, 153, 153, 161, 179, 193]}, "(ζ, ζ, 0)": {"ζ = 0": [0, 0, 0, 33, 33, 40, 40, 41, 45, 45, 49, 49, 50, 52, 52, 55, 55, 60, 64, 64, 66, 73, 96, 101, 102, 106, 106, 120, 121, 121, 132, 154, 154, 160, 178, 192], "ζ = 1/4*": [24, 26, 31, 35, 38, 38, 41, 42, 46, 48, 49, 50, 52, 53, 54, 55, 57, 61, 64, 64, 67, 78, 91, 93, 95, 101, 117, 120, 122, 122, 140, 146, 155, 158, 181, 190], "ζ = 1/2": [26, 34, 38, 39, 39, 40, 42, 45, 46, 47, 49, 50, 53, 54, 59, 59, 63, 64, 65, 66, 73, 77, 79, 92, 98, 103, 105, 121, 122, 135, 135, 146, 149, 163, 183, 186]}, "(0, 0, ζ)": {"ζ = 0": [0, 0, 0, 33, 33, 40, 40, 43, 45, 45, 49, 49, 49, 52, 52, 55, 55, 60, 64, 64, 66, 73, 96, 101, 101, 106, 108, 120, 120, 121, 132, 154, 154, 160, 178, 193], "ζ = 1/2*": [15, 15, 30, 34, 34, 38, 38, 41, 44, 44, 44, 51, 51, 52, 55, 56, 56, 62, 62, 63, 64, 73, 96, 96, 101, 101, 114, 120, 120, 122, 132, 153, 153, 160, 178, 193], "ζ = 1": [26, 26, 31, 31, 36, 36, 37, 41, 45, 45, 52, 52, 53, 53, 53, 57, 57, 60, 60, 61, 66, 68, 91, 96, 101, 101, 116, 119, 119, 122, 131, 153, 153, 161, 179, 193]}}, "density_of_states": {"bin_width_cm-1": 10, "percent_of_modes": [0, 1, 4, 12, 16, 14, 11, 3, 2, 6, 3, 5, 6, 2, 3, 5, 1, 0, 4, 1]}, "mean_frequency_cm-1": 81, "mean_frequency_by_element_cm-1": {"Cs": 47, "In": 92}, "debye_temperature_of_the_mean_frequency_K": 155, "widest_gap_cm-1": 15, "branch_groups": [{"branches": 34, "range_cm-1": [0, 163], "kinetic_energy_percent": {"In": 74, "Cs": 26}}, {"branches": 2, "range_cm-1": [178, 193], "kinetic_energy_percent": {"In": 100}}], "zero_point_energy_meV_per_atom": 15.0, "vibrational_free_energy_meV_per_atom": {"50 K": 12, "100 K": 2, "200 K": -35, "298 K": -84, "600 K": -278, "1000 K": -596}, "vibrational_entropy_J_per_K_mol_atoms": {"50 K": 13.3, "100 K": 26.7, "200 K": 42.8, "298 K": 52.5, "600 K": 69.8, "1000 K": 82.5}, "isochoric_heat_capacity_J_per_K_mol_atoms": {"50 K": 16.4, "100 K": 21.8, "200 K": 24.1, "298 K": 24.5, "600 K": 24.8, "1000 K": 24.9}, "isochoric_specific_heat_at_298_K_J_per_g_K": 0.206, "mean_on_site_force_constant_N_per_m": {"Cs": 19, "In": 72}, "rms_displacement_along_one_axis_at_298_K_Å": {"Cs": 0.181, "In": 0.14}, "rms_displacement_along_one_axis_at_0_K_Å": {"Cs": 0.054, "In": 0.046}, "rms_displacement_by_axis_at_298_K_Å": {"Cs": {"c": 0.172, "perpendicular to c": 0.185}, "In": {"c": 0.133, "perpendicular to c": 0.143}}}, "ground_state": {"method": "r²SCAN", "program": "dft", "energy_above_hull_meV_per_atom": 0, "magnetic_order": "none"}, "notes_on_the_results": {"notes": ["The zone's boundary is listed only where a wave doubles the cell. The softest mode there has 78% of its kinetic energy on In and 22% on Cs, and moves the atoms mostly perpendicular to c. In moves furthest.", "The remaining notes are on the crystal's structure and ground state.", "In r²SCAN, a gap as narrow as this crystal's is often half the real one, or less."]}, "run_times": {"this_property": ["r²SCAN single point (12 atoms, 128 k-points): 21 s on 4 vCPUs (AMD EPYC).", "r²SCAN single point, 53 runs: from 11 s (12 atoms, 128 k-points) to 57 s (24 atoms, 64 k-points) on 16 vCPUs (AMD EPYC), summing to 33 min.", "r²SCAN DFPT permittivity and Born charges with their ground state (12 atoms, 147 k-points, 1,176-point k-mesh for the density and further k-points of its own for the field's response): 8.1 min on 16 vCPUs (AMD EPYC).", "phonopy, phonon spectrum and thermal properties from given force constants (12 atoms): 2 s on 4 vCPUs (AMD EPYC).", "phonopy, phonon density of states from given force constants (12 atoms): 1 s on 4 vCPUs (AMD EPYC).", "phonopy, phonon dispersion from given force constants (12 atoms): 1 s on 4 vCPUs (AMD EPYC).", "Together these used 11 vCPU-hours."]}}